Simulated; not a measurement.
{"formula": "CoMn3O8", "space_group": "P6_3mc", "property": "electric field gradients and quadrupole couplings", "method": {"name": "r²SCAN+U (U = 2.3 eV on Co and 1.7 eV on Mn)", "program": "dft", "known_error": "In our tests on 74 crystals, none a known magnet or with a U, 83 quadrupole couplings lay typically 10% from the measured ones, but small ones can be far off, and in four salts with nearly degenerate d orbitals Fe's Mössbauer splittings were mostly 1.6 to 3 times too large."}, "notes": ["The gradients are for atoms at rest. Vzz is the tensor's principal value of largest size. A coupling is the size of eQVzz/h, for the isotope's tabulated quadrupole moment Q (Stone, IAEA, INDC(NDS)-0833, 2021). A site's number counts its element's sites in the structure's order.", "The gradients are those of the magnetic state, whose order, uneven filling of the orbitals or slight distortion can give a site a gradient or an asymmetry that the structure's symmetry forbids. Where it makes a site's atoms differ, the largest is given. An NQR line leaves out the hyperfine field of that order, which would split it.", "The remaining notes are on the crystal's structure and ground state.", "In our tests on oxides, the gap in r²SCAN with a U missed measured ones by 0.5 eV on average, and was about as often too wide as too narrow.", "r²SCAN+U can choose the wrong magnetic order, or give one to a crystal that really has none."], "caution": "Some of these results are doubtful; see the notes after them.", "structure": {"cell": {"a": 5.66, "c": 8.519}, "sites": [["Co", "2b", "1/3", "2/3", 0], ["Mn", "6c", 0.1676, 0.8324, 0.2766], ["O", "2a", 0, 0, 0.1683], ["O", "2b", "1/3", "2/3", 0.3886], ["O", "6c", 0.169, 0.831, 0.8862], ["O", "6c", 0.4781, 0.5219, 0.1435]], "relaxed_in": "r²SCAN+U (U = 2.3 eV on Co and 1.7 eV on Mn)", "starting_structure": "a calculated one from the Materials Project"}, "values": {"sites": {"Co": {"Vzz_1e21_V_per_m2": 14.1, "asymmetry": 0.0, "Vzz_axis": "along c", "isotope": "59Co", "quadrupole_coupling_size_MHz": 144, "highest_NQR_line_MHz": 30.8}, "Mn": {"Vzz_1e21_V_per_m2": -1.58, "asymmetry": 0.99, "isotope": "55Mn", "quadrupole_coupling_size_MHz": 12.6, "highest_NQR_line_MHz": 3.35}, "O1": {"Vzz_1e21_V_per_m2": -3.39, "asymmetry": 0.0, "isotope": "17O", "quadrupole_coupling_size_MHz": 2.1, "highest_NQR_line_MHz": 0.629}, "O2": {"Vzz_1e21_V_per_m2": -3.77, "asymmetry": 0.0, "isotope": "17O", "quadrupole_coupling_size_MHz": 2.34, "highest_NQR_line_MHz": 0.701}, "O3": {"Vzz_1e21_V_per_m2": -9.53, "asymmetry": 0.58, "isotope": "17O", "quadrupole_coupling_size_MHz": 5.9, "highest_NQR_line_MHz": 1.67}, "O4": {"Vzz_1e21_V_per_m2": 4.53, "asymmetry": 0.91, "isotope": "17O", "quadrupole_coupling_size_MHz": 2.81, "highest_NQR_line_MHz": 0.753}}}, "ground_state": {"method": "r²SCAN+U", "program": "dft", "energy_above_hull_meV_per_atom": 92, "magnetic_order": "ferrimagnetic"}, "notes_on_the_results": {"notes": ["By Löwdin's projections, Co's d orbitals hold 7.08 electrons, and dxy + dx²−y² − (dxz + dyz)/2 − dz² is +0.46, with z along the axis of Vzz. These counts move charge from anions to cations, so they compare only between sites with like neighbours, and to about 0.03 electron. A positive imbalance makes Vzz more positive, but uneven p orbitals, which aren't counted, often outweigh it.", "Where the asymmetry is near 1, Vzz's sign and axis say little.", "The remaining notes are on the crystal's structure and ground state.", "The gap depends on the magnetic order: on the k-points of the final runs in r²SCAN+U, an order with opposed spins at +2.1 meV per Co or Mn atom has a gap about 0.4 eV wider than the given order's.", "The electrons with a U may settle in several states, and this is the lowest that a search found in this cell."]}, "run_times": {"this_property": ["r²SCAN+U single point with electric field gradients (24 atoms, 245 k-points, spin-polarised): 43 s on 16 vCPUs (Intel Xeon).", "r²SCAN+U single point (24 atoms, 245 k-points, spin-polarised): 41 s on 16 vCPUs (AMD EPYC).", "Together these used 22 vCPU-minutes."]}}